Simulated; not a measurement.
{"material": "amorphous Al₀.₆B₀.₄O₁.₅ on SiGe", "family": "amorphous insulators on silicon, germanium and other cubic channels", "design": {"channel": "SiGe", "host": "Al", "guest": "B", "share": 0.4, "nitrogen": 0}, "what": "one cell of amorphous Al₀.₆B₀.₄O₁.₅", "formula": "Al30B20O75", "method": "Quenched from the melt with the learned potential PET-MAD, which also gave the vibrations, and relaxed with its cell in r²SCAN (our DFT code). The gap with vibrations is from one snapshot, so its difference from the gap at rest is noisy. A gap is at Γ. It passes over one filled level for every 20 anions, and up to as many empty ones that are spread over fewer than ten atoms. The optical permittivity is from r²SCAN in VASP.", "check_against_measurements": {"summary": "This method failed its check, against internal photoemission from one group on 12 channels and photoemission from seven groups on silicon. Between channels, a change in the insulator's conduction edge over the channel's valence edge was 0.68 eV off (root mean square), where 0.5 was allowed and predicting no change gives 0.70. A change of insulator was 0.69 eV off for electrons, against 0.64, and 0.87 for holes, against 0.92. Without silica, both were about twice as far off as predicting no change. Against internal photoemission, the conduction edges of insulators other than silica lay 0.5 eV too low on silicon, on average, and 0.5 eV too high on germanium. Barriers for holes were 0.7 eV too high on average, and Al₂O₃'s and HfO₂'s on silicon 0.9 to 2.3 eV too high. Nine of the alloy channels weren't compared, SiGe among them. The channel's gap, which the barrier for electrons subtracts, is unchecked, as are the density, the permittivity and the bonds.", "properties": {}}, "caveats": ["By our own rule, a cell is partly crystallised if its cations' strongest Bragg peak is over half a perfect crystal's. Glassy ones have 0.15 to 0.4 of it, and some lie between.", "The hybrid's gaps of these glasses can miss those of real films by about 2 eV either way. Silica's is 9.9 eV against a measured 8.9 (Afanas'ev and Stesmans, 2000)."], "quench_ps": 14.4, "partly_crystallised": false, "density_g_cm3": 2.307, "optical_permittivity_zz": 2.334, "gap_ev": {"r2scan": 5.007, "hse06": 6.101, "dielectric_dependent_pbe0": 8.676, "dielectric_dependent_pbe0_with_vibrations": 8.301}, "cations": {"Al": {"anions_around": 4.267, "median_bond_angstrom": 1.797}, "B": {"anions_around": 3.05, "median_bond_angstrom": 1.375}}, "largest_force_left_ev_angstrom": 0.041, "structure_from_learned_potential": {"lattice_angstrom": [[11.67, 0.0, 0.0], [0.0, 11.67, 0.0], [0.0, 0.0, 11.67]], "sites_fractional": [["Al", 0.5983, 0.8498, 0.2148], ["O", 0.3974, 0.5284, 0.8835], ["O", 0.6725, 0.3047, 0.3709], ["O", 0.8077, 0.2989, 0.8327], ["Al", 0.2331, 0.5732, 0.2024], ["O", 0.1128, 0.3104, 0.5115], ["O", 0.7804, 0.7245, 0.6832], ["Al", 0.3762, 0.0211, 0.9851], ["O", 0.7382, 0.0875, 0.4788], ["B", 0.3507, 0.2859, 0.3198], ["Al", 0.2664, 0.9479, 0.7328], ["O", 0.0313, 0.877, 0.5662], ["O", 0.978, 0.8684, 0.1523], ["Al", 0.6357, 0.9458, 0.9569], ["O", 0.2937, 0.6498, 0.6426], ["B", 0.9497, 0.2944, 0.2986], ["O", 0.6674, 0.9328, 0.1069], ["O", 0.6777, 0.1045, 0.2499], ["O", 0.4517, 0.879, 0.2309], ["O", 0.1934, 0.5863, 0.8077], ["O", 0.2508, 0.9347, 0.9882], ["Al", 0.3067, 0.2277, 0.8545], ["O", 0.6297, 0.6705, 0.4867], ["B", 0.9386, 0.5641, 0.0103], ["O", 0.5737, 0.6995, 0.8005], ["Al", 0.7426, 0.374, 0.7092], ["O", 0.3082, 0.2956, 0.2097], ["O", 0.2247, 0.3571, 0.9049], ["B", 0.6349, 0.6509, 0.8843], ["O", 0.5049, 0.3989, 0.9962], ["Al", 0.0872, 0.6967, 0.8356], ["B", 0.0864, 0.643, 0.3217], ["O", 0.0115, 0.0788, 0.5368], ["Al", 0.6658, 0.0432, 0.6068], ["Al", 0.9773, 0.846, 0.4146], ["O", 0.1178, 0.7691, 0.9779], ["B", 0.1395, 0.3313, 0.8242], ["Al", 0.0515, 0.1853, 0.4399], ["O", 0.2206, 0.5441, 0.0612], ["O", 0.9842, 0.7097, 0.7291], ["Al", 0.748, 0.0101, 0.3497], ["Al", 0.2783, 0.0713, 0.5043], ["Al", 0.2583, 0.5052, 0.9269], ["O", 0.6743, 0.4409, 0.1178], ["O", 0.8916, 0.3586, 0.2271], ["Al", 0.8058, 0.3668, 0.1097], ["O", 0.6311, 0.71, 0.1832], ["Al", 0.6172, 0.5835, 0.1225], ["O", 0.6445, 0.8875, 0.5974], ["B", 0.5411, 0.2991, 0.7967], ["O", 0.4398, 0.2099, 0.3383], ["O", 0.8852, 0.9426, 0.3183], ["O", 0.1833, 0.2483, 0.7512], ["O", 0.1401, 0.6945, 0.2244], ["B", 0.3838, 0.8723, 0.5508], ["O", 0.9558, 0.6263, 0.1028], ["Al", 0.7483, 0.0832, 0.1098], ["O", 0.4925, 0.9525, 0.9333], ["Al", 0.0454, 0.7468, 0.1147], ["O", 0.8877, 0.9255, 0.7429], ["O", 0.7327, 0.0603, 0.9583], ["O", 0.3533, 0.5797, 0.2859], ["Al", 0.9028, 0.412, 0.8575], ["O", 0.4941, 0.4956, 0.17], ["Al", 0.6973, 0.8007, 0.4778], ["O", 0.5978, 0.3858, 0.7466], ["B", 0.0694, 0.9878, 0.5753], ["Al", 0.3961, 0.2085, 0.128], ["O", 0.3822, 0.8874, 0.6667], ["O", 0.7451, 0.0701, 0.7327], ["O", 0.329, 0.0769, 0.7926], ["O", 0.0378, 0.3751, 0.8216], ["O", 0.3485, 0.1758, 0.9873], ["O", 0.3185, 0.1928, 0.581], ["O", 0.7848, 0.3089, 0.5891], ["O", 0.2993, 0.352, 0.4019], ["O", 0.1835, 0.099, 0.3891], ["O", 0.3705, 0.9618, 0.4774], ["O", 0.5846, 0.2177, 0.8652], ["O", 0.1005, 0.915, 0.3554], ["O", 0.8876, 0.051, 0.1501], ["B", 0.1884, 0.8579, 0.9332], ["Al", 0.8516, 0.6391, 0.7862], ["O", 0.5714, 0.589, 0.9724], ["B", 0.1817, 0.9876, 0.3284], ["B", 0.4878, 0.5027, 0.9453], ["B", 0.2481, 0.5587, 0.6981], ["O", 0.4548, 0.5759, 0.5381], ["O", 0.2675, 0.9676, 0.2536], ["O", 0.0688, 0.2874, 0.3043], ["B", 0.92, 0.9539, 0.2018], ["B", 0.3818, 0.6622, 0.5644], ["O", 0.7629, 0.2361, 0.0556], ["O", 0.5365, 0.2789, 0.1521], ["O", 0.1829, 0.0046, 0.6156], ["O", 0.1304, 0.5271, 0.3242], ["O", 0.245, 0.4511, 0.6594], ["O", 0.4087, 0.055, 0.1401], ["O", 0.1834, 0.8473, 0.8143], ["O", 0.4222, 0.2789, 0.7675], ["O", 0.9733, 0.5973, 0.9012], ["Al", 0.2261, 0.3109, 0.612], ["Al", 0.768, 0.2429, 0.4627], ["O", 0.6636, 0.8835, 0.353], ["O", 0.8867, 0.4536, 0.0069], ["B", 0.7866, 0.9688, 0.7729], ["O", 0.0143, 0.6966, 0.3878], ["Al", 0.9072, 0.8133, 0.6427], ["O", 0.8468, 0.8152, 0.496], ["Al", 0.4227, 0.1471, 0.6846], ["Al", 0.6543, 0.7956, 0.7205], ["B", 0.5542, 0.3916, 0.1087], ["Al", 0.5845, 0.2228, 0.2921], ["O", 0.5405, 0.1135, 0.6151], ["O", 0.7029, 0.8934, 0.8278], ["O", 0.5422, 0.5412, 0.3588], ["O", 0.7487, 0.6514, 0.9025], ["O", 0.832, 0.4932, 0.7512], ["Al", 0.1556, 0.3863, 0.3811], ["O", 0.9065, 0.2261, 0.3877], ["B", 0.5441, 0.5987, 0.4624], ["O", 0.3954, 0.7636, 0.5073], ["B", 0.3785, 0.9643, 0.2159], ["Al", 0.7261, 0.1984, 0.9058], ["B", 0.4588, 0.537, 0.279]]}, "structure_after_r2scan": {"lattice_angstrom": [[11.701, -0.16, 0.107], [-0.16, 11.497, 0.092], [0.107, 0.092, 11.913]], "sites_fractional": [["Al", 0.5988, 0.8487, 0.2208], ["O", 0.3994, 0.5278, 0.893], ["O", 0.6705, 0.2976, 0.3721], ["O", 0.8131, 0.2942, 0.8335], ["Al", 0.2318, 0.5807, 0.1972], ["O", 0.1183, 0.3142, 0.5099], ["O", 0.7821, 0.7207, 0.6843], ["Al", 0.3832, 0.0112, 0.9883], ["O", 0.7377, 0.0839, 0.4784], ["B", 0.349, 0.2794, 0.3074], ["Al", 0.2666, 0.9503, 0.7246], ["O", 0.033, 0.8763, 0.56], ["O", 0.9761, 0.8718, 0.1522], ["Al", 0.6393, 0.9415, 0.9563], ["O", 0.2806, 0.6547, 0.6411], ["B", 0.9498, 0.2981, 0.3001], ["O", 0.6644, 0.9301, 0.1062], ["O", 0.6743, 0.0984, 0.252], ["O", 0.4543, 0.8798, 0.2417], ["O", 0.1942, 0.5872, 0.8128], ["O", 0.2536, 0.9304, 0.9883], ["Al", 0.3127, 0.222, 0.8521], ["O", 0.6217, 0.6663, 0.4912], ["B", 0.9353, 0.5633, 0.0082], ["O", 0.5765, 0.6927, 0.805], ["Al", 0.7546, 0.368, 0.7087], ["O", 0.3098, 0.2774, 0.1993], ["O", 0.2323, 0.351, 0.9066], ["B", 0.6372, 0.6456, 0.887], ["O", 0.5015, 0.3973, 0.0081], ["Al", 0.0868, 0.6982, 0.8357], ["B", 0.0852, 0.6477, 0.3172], ["O", 0.0132, 0.0807, 0.5354], ["Al", 0.6621, 0.0406, 0.6053], ["Al", 0.9756, 0.8479, 0.4125], ["O", 0.1118, 0.7709, 0.9749], ["B", 0.1436, 0.3257, 0.8328], ["Al", 0.0517, 0.1891, 0.4386], ["O", 0.2175, 0.5427, 0.0616], ["O", 0.9855, 0.7141, 0.7316], ["Al", 0.7484, 0.0095, 0.351], ["Al", 0.2847, 0.0841, 0.4975], ["Al", 0.2579, 0.5038, 0.9303], ["O", 0.6752, 0.4417, 0.1218], ["O", 0.893, 0.3592, 0.2268], ["Al", 0.8046, 0.3666, 0.1151], ["O", 0.6307, 0.7082, 0.1899], ["Al", 0.6177, 0.5835, 0.1259], ["O", 0.6435, 0.8819, 0.6003], ["B", 0.5483, 0.3008, 0.7993], ["O", 0.434, 0.2043, 0.3404], ["O", 0.8853, 0.9442, 0.3178], ["O", 0.1831, 0.2444, 0.7568], ["O", 0.1346, 0.6984, 0.2163], ["B", 0.3791, 0.8761, 0.545], ["O", 0.9476, 0.6287, 0.0974], ["Al", 0.7441, 0.0793, 0.1109], ["O", 0.4967, 0.9443, 0.9328], ["Al", 0.0396, 0.7501, 0.1111], ["O", 0.8867, 0.93, 0.7319], ["O", 0.7346, 0.0608, 0.959], ["O", 0.3541, 0.594, 0.2723], ["Al", 0.908, 0.4113, 0.8606], ["O", 0.4961, 0.4915, 0.1786], ["Al", 0.6955, 0.7968, 0.4809], ["O", 0.6106, 0.3847, 0.7456], ["B", 0.0722, 0.9894, 0.5709], ["Al", 0.4024, 0.2036, 0.1158], ["O", 0.378, 0.8854, 0.6589], ["O", 0.7391, 0.0683, 0.7271], ["O", 0.3318, 0.0794, 0.7795], ["O", 0.0433, 0.3698, 0.8379], ["O", 0.3559, 0.1661, 0.9801], ["O", 0.3192, 0.2059, 0.5787], ["O", 0.7893, 0.3085, 0.5859], ["O", 0.3023, 0.3588, 0.3779], ["O", 0.1859, 0.1059, 0.3889], ["O", 0.373, 0.9713, 0.4761], ["O", 0.5856, 0.2235, 0.8752], ["O", 0.0985, 0.9214, 0.3507], ["O", 0.8831, 0.0531, 0.1509], ["B", 0.1882, 0.8587, 0.931], ["Al", 0.854, 0.6365, 0.7851], ["O", 0.5722, 0.5901, 0.98], ["B", 0.1841, 0.9943, 0.3289], ["B", 0.4861, 0.5022, 0.9564], ["B", 0.2415, 0.5609, 0.7023], ["O", 0.4401, 0.5781, 0.5417], ["O", 0.2739, 0.9752, 0.2594], ["O", 0.0688, 0.2945, 0.3071], ["B", 0.9185, 0.9564, 0.2023], ["B", 0.3685, 0.6659, 0.562], ["O", 0.7589, 0.2359, 0.0608], ["O", 0.539, 0.2735, 0.157], ["O", 0.1849, 0.0083, 0.6094], ["O", 0.1334, 0.534, 0.3242], ["O", 0.2388, 0.4513, 0.6671], ["O", 0.4158, 0.0489, 0.1352], ["O", 0.1838, 0.8512, 0.8142], ["O", 0.4302, 0.2817, 0.7677], ["O", 0.9735, 0.594, 0.9003], ["Al", 0.2177, 0.3111, 0.6198], ["Al", 0.7664, 0.2424, 0.4633], ["O", 0.6647, 0.8788, 0.3559], ["O", 0.8843, 0.4503, 0.0075], ["B", 0.7863, 0.9701, 0.7662], ["O", 0.0129, 0.6991, 0.383], ["Al", 0.908, 0.8135, 0.6395], ["O", 0.8455, 0.8135, 0.4963], ["Al", 0.4247, 0.1585, 0.6758], ["Al", 0.6575, 0.7911, 0.7232], ["B", 0.5541, 0.3897, 0.1167], ["Al", 0.5804, 0.2155, 0.2959], ["O", 0.5417, 0.1175, 0.6106], ["O", 0.7076, 0.8898, 0.8288], ["O", 0.5271, 0.5412, 0.3655], ["O", 0.7512, 0.6434, 0.9001], ["O", 0.8453, 0.489, 0.7489], ["Al", 0.1604, 0.3921, 0.38], ["O", 0.9058, 0.2279, 0.3889], ["B", 0.5315, 0.5981, 0.4665], ["O", 0.3831, 0.7668, 0.5], ["B", 0.3834, 0.9647, 0.22], ["Al", 0.7248, 0.2034, 0.9159], ["B", 0.4535, 0.5407, 0.28]]}, "run_times": ["r²SCAN and HSE06 on the channel's crystal in our DFT code (8 atoms): 40 s on 16 vCPUs (AMD EPYC).", "melt, quench and vibrations of the glass with PET-MAD, 6 runs (125 atoms): 1,230 to 2,895 s each on 4 vCPUs (AMD EPYC, Intel Xeon).", "r²SCAN relaxation of the glass in our DFT code, 6 runs (125 atoms): 151 to 278 s each on 16 vCPUs (AMD EPYC).", "levels of the glass in our DFT code, once with HSE06 and twice with dielectric-dependent PBE0, 6 runs (125 atoms): 172 to 465 s each on 16 vCPUs (AMD EPYC, Intel Xeon).", "melt and quench of the insulator on the channel with PET-MAD, 10 runs (254 atoms): 1,267 to 2,051 s each on 16 vCPUs (AMD EPYC).", "r²SCAN relaxation of the stack in our DFT code, 10 runs (254 atoms): 159 to 677 s each on 16 vCPUs (AMD EPYC, Intel Xeon)."]}